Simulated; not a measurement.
{"material": "A free film of polar orthorhombic (Pca2₁) HfO2 with (011) faces, 8 layers of cations thick, at its crystal's own lattice, with 1 × (F⁻ added on the polarisation's positive face and O replaced by F on its negative one) in the cell", "series": ["A free film of polar orthorhombic (Pca2₁) HfO2 with (011) faces, 8 layers of cations thick, at its crystal's own lattice. What changes is what cancels the polarisation's bound charge.", "A free film of a compound in the phase polar orthorhombic (Pca2₁) with (011) faces, 8 layers of cations thick, at its crystal's own lattice, with 1 × (F⁻ added on the polarisation's positive face and O replaced by F on its negative one) in the cell. What changes is the compound.", "A free film of polar orthorhombic (Pca2₁) HfO2 with (011) faces, at its crystal's own lattice, with 1 × (F⁻ added on the polarisation's positive face and O replaced by F on its negative one) in the cell. What changes is the thickness.", "A free film of polar orthorhombic (Pca2₁) HfO2 with (011) faces, 8 layers of cations thick, at its crystal's own lattice, with n × (F⁻ added on the polarisation's positive face and O replaced by F on its negative one) in the cell. What changes is the number n."], "method": "Plane-wave PAW DFT in VASP 6.6.1, with static nuclei and a 600 eV cutoff, on a neutral periodic film of Hf16O31F2 with 14 Å of vacuum and a dipole correction. It was cut from the crystal's r²SCAN+rVV10 structure (indexed on a cell of 5.225, 5.015 and 5.038 Å at 90.0°, 90.0° and 90.0°), with a face of 5.225 × 7.108 Å at 90.0°. Energies are on a 2×1 k-mesh that is shifted off Γ. Levels are on a 2×2 one with Γ, which can miss a band's edge, and so are HSE06's energies, as differences from r²SCAN+rVV10's. One-shot HSE06 is HSE06's energy and levels on r²SCAN+rVV10's orbitals, without self-consistency. There is no vibrational energy, substrate or electrode. The learned potential PET-MAD, with an electrostatic term of ours, relaxed 768 arrangements of a face on 1 cut of the crystal, with the inside held, and then 30 whole films. With its steps, r²SCAN+rVV10 relaxed 1 structure. No larger cell was searched, and no other phase unless the film fell into it. Every atom was free, with no symmetry. The other functionals' values are single points on that structure and on its crystal's. By our own marks, a film keeps its phase if at most a twentieth of its middle layers' bonds break, as few are new, and as vectors they lie within 0.35 Å of the crystal's on average. A bond that moves by over 1.2 Å counts as broken.", "known_errors": ["We have no measured energy for this sort of ending.", "The crystals' ionisation energies in HSE06, one-shot or self-consistent, against 9 from photoemission on oxides and GaN: 7% off on average (our mark is 10%), and 3 are too large in size; the changes between them are 71% off (mark 50%), and 24 of 27 go the right way. This missed our marks.", "A search with twice the effort, from another seed, found a lower form, by over 0.02 J/m², in 3 of 34 films with an ending or moved ions that keep their phase. The largest gain was 0.09 J/m², or 8% of their mean surface energy.", "The records give the forms so found, but a film with no such start may have missed as much.", "In PBEsol, Quantum ESPRESSO's energies for each area differ from VASP's by 1.1% on average, in 82 of our bare films.", "On average over the 348 of our bare HfO2 films that had both, one-shot HSE06 differs from self-consistent HSE06 by 0.3% in the energy for each area, +0.05 eV (+0.6%) in the ionisation energy and +0.13 eV (+2.5%) in the gap.", "Another code, our DFT code, with its own PAW files, puts the polar, antipolar and tetragonal crystals' r²SCAN+rVV10 energies over the monoclinic's within 2.1 meV per cation of VASP's, and within 3.5%."], "doubts": ["Some of these results are doubtful; see the notes after them."], "thickness_at_the_crystal's_density_nm": 1.42, "r²SCAN+rVV10_phase": "Of the 81 bonds that its middle has as cut, it has broken 0, and it has made 1 new. As vectors they lie 0.10 Å from the crystal's. The coordination there is 6.8. So it keeps its phase.", "energies": {"about": "The film's energy over that of its crystal and the gases, for the area of its two faces, so it's their mean. The cell takes up 2 HF and gives off 1 H2O, as free molecules at 0 K.", "surface_energy_J_per_m2": {"r²SCAN+rVV10": 1.265, "r²SCAN": 1.017, "PBEsol": 0.954, "LDA": 1.14, "one-shot HSE06": 0.911, "HSE06": 0.906, "spread_as_percent_of_the_main_value": 28}, "the_compound's_usual_phase": "monoclinic (P2₁/c)", "the_film's_energy_over_that_phase's_crystal_and_the_gases_meV_per_cation": {"r²SCAN+rVV10": 411.4, "r²SCAN": 356.2, "PBEsol": 336.3, "LDA": 378.8, "one-shot HSE06": 335.9, "HSE06": 335.1}, "its_own_crystal's_part_of_that_meV_per_cation": {"r²SCAN+rVV10": 44.8, "r²SCAN": 61.7, "PBEsol": 60.0, "LDA": 48.6, "one-shot HSE06": 71.9, "HSE06": 72.4}, "energy_of_the_change_from_the_bare_film_eV": {"for": "each pair of charges", "r²SCAN+rVV10": -4.13, "r²SCAN": -4.04, "PBEsol": -3.706, "LDA": -3.895, "one-shot HSE06": -3.799, "HSE06": -3.787, "methods_agree_on_the_sign": "yes"}}, "r²SCAN+rVV10_stress": {"about": "The film's stress beyond its crystal's, as the mean of its two faces. It's positive where a face would shrink, and x is along the cell's first axis.", "surface_stress_N_per_m": {"xx": -0.27, "yy": 4.0, "xy": 0.01}}, "r²SCAN+rVV10_polarisation": {"the_crystal's_bound_charge_by_formal_charges": "0.91 e on each face of the cell (39 μC/cm²), positive on the bottom", "opposite_charge_of_the_moved_ions_e": 1, "cations'_mean_shift_against_the_anions_along_x_y_and_the_normal_A": {"in_the_crystal": [0.0, 0.204, -0.203], "in_the_film's_middle": [0.005, 0.214, -0.213]}, "about_that_shift": "The film's is the crystal's, plus the mean change in each middle cation's offset from the centre of the 8 anions that are its nearest in the unstrained crystal.", "that_shift_in_the_middle_along_the_crystal's_as_percent_of_it": 105}, "levels_eV": {"the_top's_vacuum_over_the_bottom's": {"r²SCAN+rVV10": -2.07, "r²SCAN": -2.08, "PBEsol": -1.93, "LDA": -1.9, "HSE06": -2.24}, "about_the_edges": "Against the vacuum beside each face. The film's own edges are its last filled and first empty levels, wherever in the film they lie. The crystal's edges are those of the bulk, placed by the mean potential at the middle layers' cations, so they leave out surface states and confinement.", "the_film's_own_edges": {"r²SCAN+rVV10": {"top": {"ionisation_energy": 6.14, "electron_affinity": 1.88}, "bottom": {"ionisation_energy": 8.22, "electron_affinity": 3.96}, "gap": 4.26}, "one-shot HSE06": {"top": {"ionisation_energy": 6.89, "electron_affinity": 1.43}, "bottom": {"ionisation_energy": 8.97, "electron_affinity": 3.51}, "gap": 5.46}, "HSE06": {"top": {"ionisation_energy": 6.75, "electron_affinity": 1.55}, "bottom": {"ionisation_energy": 8.99, "electron_affinity": 3.78}, "gap": 5.2}}, "the_crystal's_edges": {"r²SCAN+rVV10": {"top": {"ionisation_energy": 6.66, "electron_affinity": 1.65}, "bottom": {"ionisation_energy": 8.74, "electron_affinity": 3.73}, "gap": 5.01}, "one-shot HSE06": {"top": {"ionisation_energy": 7.41, "electron_affinity": 1.14}, "bottom": {"ionisation_energy": 9.49, "electron_affinity": 3.22}, "gap": 6.27}, "HSE06": {"top": {"ionisation_energy": 7.34, "electron_affinity": 1.17}, "bottom": {"ionisation_energy": 9.58, "electron_affinity": 3.4}, "gap": 6.18}}, "change_in_the_crystal's_ionisation_energy_from_the_bare_film_as_the_faces'_mean": {"r²SCAN+rVV10": 1.35, "one-shot HSE06": 1.34, "HSE06": 1.41, "methods_agree_on_the_sign": "yes"}}, "r²SCAN+rVV10_structure": {"about": "Coordinations are Hoppe's effective ones, with their weighted bond lengths. An anion's charge is Bader's, with its hydrogens'. A face's anions are those down to 1.2 Å under its outer layer of cations.", "space_group_within_0.05_A": "P1", "its_cut_leaves_two_like_faces": false, "the_crystal": {"coordination": 6.8, "bond_A": 2.131, "bader_charge_e": 2.66, "anions": ["4 O on 3 cations at 2.10 Å, -1.32 e", "4 O on 4 cations at 2.17 Å, -1.34 e"]}, "layers_of_cations_from_the_top": {"coordination": [5.3, 6.8, 6.7, 6.7, 6.7, 6.8, 6.5, 5.5], "bond_A": [2.073, 2.133, 2.129, 2.13, 2.131, 2.134, 2.126, 2.066], "bader_charge_e": [2.61, 2.68, 2.66, 2.66, 2.66, 2.66, 2.64, 2.63]}, "spacings_between_them_A": [1.604, 1.861, 1.741, 1.821, 1.722, 1.966, 1.39], "their_changes_from_the_crystal's_percent": [-9.7, 4.7, -2.0, 2.5, -3.1, 10.6, -21.8], "each_face's_anions_and_any_foreign_ones_inside": {"top": ["1 F on 2 cations at 2.19 Å, -0.78 e", "1 O on 2 cations at 2.02 Å, -1.27 e", "3 O on 3 cations at 2.11 Å, -1.31 e"], "bottom": ["1 F on 1 cation at 1.90 Å, -0.69 e", "1 O on 2 cations at 1.97 Å, -1.25 e", "3 O on 3 cations at 2.09 Å, -1.29 e"]}, "cell_A": [[5.225, 0.0, 0.0], [0.0, 7.108, 0.0], [0.0, 0.0, 28.9]], "fractional_positions": {"O": "0.4300 0.9776 0.7583; 0.2685 0.5013 0.7420; 0.7365 0.4597 0.7327; 0.1285 0.2107 0.6959; 0.2285 0.7545 0.6797; 0.6365 0.1438 0.6772; 0.7269 0.7187 0.6691; 0.3605 0.4655 0.6362; 0.8634 0.3984 0.6191; 0.2624 0.0060 0.6179; 0.7618 0.9651 0.6065; 0.1266 0.7181 0.5739; 0.2332 0.2583 0.5561; 0.6282 0.6443 0.5557; 0.7349 0.2188 0.5462; 0.3726 0.9660 0.5140; 0.2671 0.5117 0.4945; 0.8725 0.8947 0.4934; 0.7604 0.4700 0.4851; 0.1276 0.2187 0.4530; 0.6187 0.1349 0.4329; 0.2416 0.7641 0.4315; 0.7398 0.7189 0.4213; 0.8529 0.3772 0.3807; 0.3158 0.4736 0.3792; 0.2514 0.0217 0.3693; 0.7524 0.9734 0.3574; 0.6760 0.6192 0.3183; 0.1673 0.7396 0.3178; 0.2560 0.2552 0.3036; 0.7696 0.2435 0.3006", "F": "0.8821 0.8750 0.7375; 0.9950 0.9443 0.2417", "Hf": "0.4566 0.2375 0.7325; 0.5124 0.7219 0.7301; 0.0155 0.4919 0.6825; 0.9652 0.9734 0.6690; 0.4611 0.7397 0.6134; 0.5294 0.2323 0.6094; 0.0310 0.9968 0.5521; 0.9641 0.4783 0.5503; 0.4677 0.2425 0.4908; 0.5347 0.7341 0.4855; 0.0338 0.5058 0.4340; 0.9618 0.9884 0.4231; 0.4683 0.7517 0.3642; 0.5275 0.2342 0.3568; 0.0028 0.4753 0.3204; 0.0242 0.0223 0.3045"}}, "notes_on_the_results": {"doubts": ["The bare film that its change counts from is only metastable, 0.36 J/m² over one that has left the phase, in r²SCAN+rVV10."]}, "run_times": ["a crystal's r²SCAN+rVV10 relaxation in VASP, with steps from PET-MAD (12 atoms): 430 s on 8 vCPUs (AMD EPYC).", "a search of the faces with the learned potential PET-MAD, 5 runs (48 to 49 atoms): 299 to 435 s each on 16 vCPUs (AMD EPYC, Intel Xeon).", "a film's r²SCAN+rVV10 relaxation in VASP, with steps from PET-MAD, 8 runs (48 to 49 atoms): 417 to 2,194 s each on 16 vCPUs (AMD EPYC, Intel Xeon).", "relaxations with the learned potential PET-MAD, 2 runs (48 to 49 atoms): 38 to 75 s each on 8 vCPUs (AMD EPYC).", "a film's single points in VASP, in r²SCAN+rVV10, r²SCAN, PBEsol and the LDA, with Bader's charges by critic2, 2 runs (48 to 49 atoms): 600 to 707 s each on 16 vCPUs (AMD EPYC, Intel Xeon).", "a film's one-shot HSE06 single point in VASP, after one in r²SCAN+rVV10, 2 runs (48 to 49 atoms): 606 to 608 s each on 16 vCPUs (AMD EPYC, Intel Xeon).", "a film's HSE06 single point in VASP, after one in r²SCAN+rVV10, 2 runs (48 to 49 atoms): 4,556 to 4,595 s each on 32 vCPUs (AMD EPYC).", "a crystal's single points in VASP, in r²SCAN+rVV10, r²SCAN, PBEsol and the LDA, with Bader's charges by critic2, 2 runs (12 atoms): 138 to 257 s each on 8 vCPUs (AMD EPYC, Intel Xeon).", "a crystal's one-shot HSE06 single point in VASP, after one in r²SCAN+rVV10, 3 runs (12 atoms): 124 to 135 s each on 8 vCPUs (AMD EPYC, Intel Xeon).", "a crystal's HSE06 single point in VASP, after one in r²SCAN+rVV10, 3 runs (12 atoms): 583 to 711 s each on 32 vCPUs (AMD EPYC).", "a crystal's r²SCAN+rVV10 relaxation in VASP, with steps from PET-MAD (12 atoms): 473 s on 16 vCPUs (AMD EPYC).", "a crystal's single points in VASP, in r²SCAN+rVV10, r²SCAN, PBEsol and the LDA, with Bader's charges by critic2 (12 atoms): 176 s on 16 vCPUs (AMD EPYC).", "a molecule's r²SCAN+rVV10 relaxation in VASP, and its single points in the other functionals, 2 runs (2 to 3 atoms): 457 to 496 s each on 16 vCPUs (AMD EPYC)."]}